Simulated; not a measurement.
{"formula": "CaMg30TiO32", "space_group": "P4/mmm", "property": "electric field gradients and quadrupole couplings", "method": {"name": "r²SCAN+U (U = 1.4 eV on Ti)", "program": "dft", "known_error": "In our tests on 74 crystals, none a known magnet or with a U, 83 quadrupole couplings lay typically 10% from the measured ones, but small ones can be far off, and in four salts with nearly degenerate d orbitals Fe's Mössbauer splittings were mostly 1.6 to 3 times too large."}, "notes": ["The gradients are for atoms at rest. Vzz is the tensor's principal value of largest size. A coupling is the size of eQVzz/h, for the isotope's tabulated quadrupole moment Q (Stone, IAEA, INDC(NDS)-0833, 2021). A site's number counts its element's sites in the structure's order.", "The remaining notes are on the crystal's structure and ground state.", "In our tests on oxides, the gap in r²SCAN with a U missed measured ones by 0.5 eV on average, and was about as often too wide as too narrow.", "r²SCAN+U can choose the wrong magnetic order, or give one to a crystal that really has none."], "caution": "Some of these results are doubtful; see the notes after them.", "structure": {"cell": {"a": 8.473, "c": 8.486}, "sites": [["Ca", "1a", 0, 0, 0], ["Mg", "1c", 0.5, 0.5, 0], ["Mg", "1d", 0.5, 0.5, 0.5], ["Mg", "2e", 0, 0.5, 0.5], ["Mg", "2f", 0, 0.5, 0], ["Mg", "4j", 0.2532, 0.2532, 0], ["Mg", "4k", 0.2509, 0.2509, 0.5], ["Mg", "8s", 0.2547, 0, 0.2517], ["Mg", "8t", 0.2506, 0.5, 0.2504], ["Ti", "1b", 0, 0, 0.5], ["O", "2g", 0, 0, 0.2565], ["O", "2h", 0.5, 0.5, 0.2503], ["O", "4i", 0, 0.5, 0.2511], ["O", "4l", 0.2631, 0, 0], ["O", "4m", 0.2591, 0, 0.5], ["O", "4n", 0.2524, 0.5, 0], ["O", "4o", 0.2515, 0.5, 0.5], ["O", "8r", 0.2498, 0.2498, 0.25]], "relaxed_in": "r²SCAN+U (U = 1.4 eV on Ti)", "starting_structure": "a calculated one from the Alexandria database"}, "values": {"sites": {"Ca": {"Vzz_1e21_V_per_m2": -1.47, "asymmetry": 0.11, "isotope": "43Ca", "quadrupole_coupling_size_MHz": 1.45, "highest_NQR_line_MHz": 0.309}, "Mg1": {"Vzz_1e21_V_per_m2": 0.33, "asymmetry": 0.0, "isotope": "25Mg", "quadrupole_coupling_size_MHz": 1.58, "highest_NQR_line_MHz": 0.475}, "Mg2": {"Vzz_1e21_V_per_m2": 0.194, "asymmetry": 0.09, "isotope": "25Mg", "quadrupole_coupling_size_MHz": 0.933, "highest_NQR_line_MHz": 0.279}, "Mg3": {"Vzz_1e21_V_per_m2": -0.97, "asymmetry": 0.34, "isotope": "25Mg", "quadrupole_coupling_size_MHz": 4.66, "highest_NQR_line_MHz": 1.37}, "Mg4": {"Vzz_1e21_V_per_m2": -1.89, "asymmetry": 0.07, "isotope": "25Mg", "quadrupole_coupling_size_MHz": 9.09, "highest_NQR_line_MHz": 2.73}, "Mg5": {"Vzz_1e21_V_per_m2": -0.21, "asymmetry": 0.38, "isotope": "25Mg", "quadrupole_coupling_size_MHz": 1.01, "highest_NQR_line_MHz": 0.296}, "Mg6": {"Vzz_1e21_V_per_m2": -0.158, "asymmetry": 0.07, "isotope": "25Mg", "quadrupole_coupling_size_MHz": 0.758, "highest_NQR_line_MHz": 0.227}, "Mg7": {"Vzz_1e21_V_per_m2": 0.108, "asymmetry": 0.18, "isotope": "25Mg", "quadrupole_coupling_size_MHz": 0.52, "highest_NQR_line_MHz": 0.155}, "Mg8": {"Vzz_1e21_V_per_m2": -0.043, "asymmetry": 0.9, "isotope": "25Mg", "quadrupole_coupling_size_MHz": 0.206, "highest_NQR_line_MHz": 0.055}, "Ti": {"Vzz_1e21_V_per_m2": 5.23, "asymmetry": 0.54, "Vzz_axis": "at right angles to c", "isotope": "49Ti", "quadrupole_coupling_size_MHz": 31.2, "highest_NQR_line_MHz": 6.49}, "O1": {"Vzz_1e21_V_per_m2": -3.04, "asymmetry": 0.5, "isotope": "17O", "quadrupole_coupling_size_MHz": 1.88, "highest_NQR_line_MHz": 0.541}, "O2": {"Vzz_1e21_V_per_m2": -0.163, "asymmetry": 0.2, "isotope": "17O", "quadrupole_coupling_size_MHz": 0.101, "highest_NQR_line_MHz": 0.03}, "O3": {"Vzz_1e21_V_per_m2": 0.56, "asymmetry": 0.05, "isotope": "17O", "quadrupole_coupling_size_MHz": 0.346, "highest_NQR_line_MHz": 0.104}, "O4": {"Vzz_1e21_V_per_m2": -2.6, "asymmetry": 0.07, "isotope": "17O", "quadrupole_coupling_size_MHz": 1.61, "highest_NQR_line_MHz": 0.483}, "O5": {"Vzz_1e21_V_per_m2": 0.161, "asymmetry": 0.49, "isotope": "17O", "quadrupole_coupling_size_MHz": 0.1, "highest_NQR_line_MHz": 0.029}, "O6": {"Vzz_1e21_V_per_m2": 0.44, "asymmetry": 0.31, "isotope": "17O", "quadrupole_coupling_size_MHz": 0.273, "highest_NQR_line_MHz": 0.08}, "O7": {"Vzz_1e21_V_per_m2": 0.26, "asymmetry": 0.88, "isotope": "17O", "quadrupole_coupling_size_MHz": 0.162, "highest_NQR_line_MHz": 0.044}, "O8": {"Vzz_1e21_V_per_m2": 0.084, "asymmetry": 0.83, "isotope": "17O", "quadrupole_coupling_size_MHz": 0.052, "highest_NQR_line_MHz": 0.014}}}, "ground_state": {"method": "r²SCAN+U", "program": "dft", "energy_above_hull_meV_per_atom": 33, "magnetic_order": "ferromagnetic", "kind_of_order_is_decided_in_this_method": false}, "notes_on_the_results": {"notes": ["The gradients are those of the magnetic state, whose order, uneven filling of the orbitals or slight distortion can give a site a gradient or an asymmetry that the structure's symmetry forbids. Where it makes a site's atoms differ, the largest is given. Vzz runs from −0.16 to −0.12 at Mg6 and from −0.03 to +0.08 at O8. An NQR line leaves out the hyperfine field of that order, which would split it.", "Where the asymmetry is near 1, Vzz's sign and axis say little.", "The remaining notes are on the crystal's structure and ground state.", "The lowest calculated mixture of competing phases rests on the fitted energy of Ti, with which that metal's compounds are usually off by 0.1 eV for each of its atoms, and seldom by over 0.3. Alloys and other metal-rich compounds of Ti are left out in r²SCAN+U, and one of them might lower the mixture.", "The magnetic order is undecided, since the lowest states are too close to rank with confidence. The spins lie 8.5 Å or more apart and hardly couple, so they would be paramagnetic at all but the lowest temperatures.", "The electrons with a U may settle in several states, and this is the lowest that a search found in this cell."]}, "run_times": {"this_property": ["r²SCAN+U single point with electric field gradients (64 atoms, 108 k-points, spin-polarised): 9.6 min on 16 vCPUs (Intel Xeon)."]}}